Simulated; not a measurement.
{"formula": "SnTe3O8", "space_group": "Ia-3", "property": "point defect", "of": {"defect": "Sn on Te's site"}, "method": {"name": "r²SCAN supercell at one k-point, searched from several starting structures in PBEsol, corrected for its size, and set against HSE06's band edges", "program": "VASP 6.6.1, with our DFT code for the band edges and the permittivity, and pydefect 0.10.1 for the correction"}, "notes": ["Charges from 0 to −2 were calculated, in a supercell of 48 atoms whose images lie 9.7 Å apart. There, at one mean-value k-point, away from Γ, VASP relaxed eight defect structures with PBEsol, and then, with r²SCAN, the best at each charge that the defect held. A relaxation stops, often at its first step in the second functional, once it is predicted to gain under 4 meV more in the first or 8 meV in the second, and that gain is counted. One that runs out of steps may have up to 50 meV left. The size correction (after Kumagai and Oba) uses a static permittivity of 64.", "The remaining notes are on the crystal's structure and ground state.", "The gap in r²SCAN is typically 20 to 30% too narrow, by our tests."], "caution": "Some of these results are doubtful; see the notes after them.", "values": {"host_band_gap_eV": 4.65, "stable_charges": [0, -1, -2], "further_charges_may_be_stable": true, "transition_levels": [{"charges": "0/-1", "above_valence_band_eV": 2.49, "below_conduction_band_eV": 2.16}, {"charges": "-1/-2", "above_valence_band_eV": 2.86, "below_conduction_band_eV": 1.79}], "formation_energy_with_fermi_level_at_valence_band_top_eV": {"0": 2.64, "-1": 5.13, "-2": 7.99}, "formation_energy_with_fermi_level_in_mid_gap_eV": 2.64, "growth_for_these_energies": {"favours_the_defect": "most", "chemical_potentials_from_elements_at_0_K_eV": {"Sn": -3.41, "Te": -1.04}, "in_equilibrium_with": ["solid SnO₂ from the Materials Project"]}, "opposite_growth": {"chemical_potentials_from_elements_at_0_K_eV": {"Sn": -2.61, "Te": 0.0}, "in_equilibrium_with": ["solid TeO₂ from our own calculations"], "adds_to_formation_energy_eV": 0.24}, "unpaired_electrons": {"0": 0, "-1": 1, "-2": 0}, "capture_of_a_carrier": {"charge_before": -1, "captures": "hole", "zero_phonon_line_eV": 2.49, "relaxation_energy_eV": 1.1, "mean_phonon_energy_meV": 45, "huang_rhys_factor": 24.6, "classical_barrier_to_nonradiative_capture_eV": 0.44, "emission_peak_if_radiative_eV": 1.39, "emission_width_at_300_K_eV": 0.63}}, "structure": {"cell": {"a": 11.256}, "sites": [["Sn", "8a", 0, 0, 0], ["Te", "24d", 0.2024, 0, 0.25], ["O", "16c", 0.1662, 0.1662, 0.1662], ["O", "48e", 0.0674, 0.1391, 0.5966]], "relaxed_in": "r²SCAN", "starting_structure": "a measured one from the Crystallography Open Database"}, "ground_state": {"method": "r²SCAN", "program": "our DFT code", "energy_above_hull_meV_per_atom": 0, "magnetic_order": "none"}, "notes_on_the_results": {"notes": ["Aligned by the mean electrostatic potential, HSE06's valence-band top lies 0.57 eV below r²SCAN's, and its conduction-band bottom 0.26 eV above r²SCAN's, whose gap is 3.82 eV with the supercell's settings. These values leave out spin–orbit coupling, which narrows the ground state's gap by 0.05 eV. Unless it is said below, a deep level stays put while those edges move, so its depth changes by that edge's shift.", "At a charge of −2, it has 4 O at 2.12 to 2.33 Å, where Te had 4 O at 1.88 to 2.13 Å, and lies 0.3 Å off the site. At a charge of −1, with one unpaired electron and 51% of the atoms' spin on one Sn, it has 4 O at 2.00 to 2.21 Å, where Te had 4 O at 1.88 to 2.13 Å. At a charge of 0, it has 4 O at 1.94 to 2.10 Å, where Te had 4 O at 1.88 to 2.13 Å.", "At a charge of −1 the defect can capture a hole from the valence-band top, which frees 2.49 eV. The atoms then move, by 5.1 amu^½ Å in mass-weighted distance, and give 1.10 eV to phonons, so the emission peaks at 1.39 eV. Of that relaxation, 0.47 eV is the correction for the cell's size, mostly for the ions' polarisation beyond it. The motion and its forces are only those within the cell. By the forces that set off that motion, the phonons' mean energy is 45 meV, and so the Huang–Rhys factor is 25. That makes the band 0.52 eV wide at half its height in the cold, and 0.63 eV at 300 K. The two states' parabolas cross 0.44 eV up, which is the classical barrier to capture without light. Any error in HSE06's gap passes into these energies. Stiff modes rule the phonons' mean energy, so the Huang–Rhys factor is a lower bound. The hole is taken from its band's edge, though by this method it first traps itself in this crystal, by 0.71 eV, which would lower the zero-phonon line by as much. In our tests in GaN, this method's emission peaks were 0.15 to 0.9 eV too low.", "No run was made at a positive charge, since the search stops where PBEsol shows no level of the defect's own for more holes, so such a state isn't ruled out.", "O₂ is taken as no richer than at 1000 K and 1 bar, and all else is at 0 K. With the Fermi level less than 0.66 eV below the conduction-band bottom its energy is below zero, so it would form until it had pushed the Fermi level back.", "Only the nearest neighbours are listed, so longer bonds may be left out. HSE06 often makes so wide a gap too narrow, by a few tenths of an eV or, in the widest, by over 2 eV, so levels may lie further from one edge or both than is given, and one just inside the true gap may be missed. The edges' error also passes into the formation energies of charged states, and of those with a shallow or localised carrier."], "on_the_method": {"known_error": "This sort of defect wasn't checked systematically, but donors' levels deeper than 0.1 eV were 0.4 eV from measured ones on average, and anion vacancies' 0.6 eV; formation energies were 0.5 eV off for Schottky and Frenkel pairs, nearly all in halides, and a like calculation of neutral oxygen vacancies was 0.8 eV off."}}, "run_times": {"this_property": ["Our DFT code, r²SCAN single point (48 atoms, 3×3×3 k-mesh): 22 s on 4 vCPUs (Intel Xeon).", "Our DFT code, HSE06 single point (48 atoms, 2×2×2 k-mesh): 2.0 min on 16 vCPUs (Intel Xeon).", "Our DFT code, r²SCAN single point with band energies (48 atoms, 3×3×3 k-mesh, bands at 4 k-points): 21 s on 16 vCPUs (AMD EPYC).", "Our DFT code, r²SCAN DFPT Γ-point phonons, permittivity and Born charges with their ground state (48 atoms, 3×3×3 k-mesh, further k-points of its own for the field's response): 3.2 min on 16 vCPUs (AMD EPYC).", "pydefect, finite-size charge corrections, 8 runs: 2 to 3 s each on 4 vCPUs (AMD EPYC), summing to 23 s.", "Its runs, timed or not, include those on the perfect crystal, and any on an element, but not those behind its hull of competing phases."]}}